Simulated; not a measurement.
{"step": "CH3NC(CH3)NC* → CH2NC(CH3)NC* + H*", "face": "Rh(111)", "about": "Part of a network of reactions for the thermal atomic layer deposition of Rh on itself. The slab was cut from the crystal at rev-vdW-DF2's lattice (a = 3.811 Å), and is 6.6 Å thick, with its lowest 50% of atoms held. In rev-vdW-DF2's tests of this slab with Cl, CO and an adatom, a finer k-mesh than the energies' moved an energy of adsorption by up to 0.01 eV (0.6%), a wider cell (where the site was the same) by 0.04 eV (2.1%), and more held layers by 0.06 eV (3.0%), where the percentages are of those energies' mean size. The clean slab has no moment in rev-vdW-DF2, but r²SCAN+rVV10 has a magnetic state that is 3 meV an atom lower, which isn't used.", "method": "Plane-wave PAW DFT in our DFT code. rev-vdW-DF2 made the structures and vibrations, from starts that learned potentials proposed, and r²SCAN+rVV10, optB88-vdW and RPBE are single points on those structures. optB88-vdW is close kin to rev-vdW-DF2, so their agreement shows little, and RPBE has no dispersion, so it binds large fragments too weakly. A star marks what is adsorbed. Each fragment is alone in its cell on a clean face, where a film that grows is crowded and rough. Energies are electronic, with no zero-point energy unless they say so. The slab is Rh64, with its lowest 32 atoms held, in a cell of 1.01 nm² by 25 Å, with a dipole correction. Its k-mesh is 2×2 shifted for structures and 3×3 shifted for energies, which are extrapolated from a Gaussian smearing of 0.2 eV. Each energy had a search for lower electronic states. rev-vdW-DF2's also tested for a magnet, and the other methods have spin only where it found one. Wavenumbers are with the slab held still, so by the reduced mass the stretch of a bond to one of its atoms is too low, by up to about half where that atom is much the lighter. Reactants and products are each at their lowest found, and apart, from runs that aren't among those timed here. Atoms count as bonded within 1.22 times the sum of their covalent radii plus 0.1 Å, and hollows of different stacking aren't told apart.", "search": "The learned potential PET-MAD began 18 scans and 40 guesses with the bonds half made, and refined the lowest, which it also tried at 24 other places. Another learned potential climbed from 32 copies of the lowest tops. DFT tried 2 of the lowest paths, and a lower one may exist. Moves between sites and conformers are taken to be faster than the step. One calculator jumped between all these structures, which is the likely cause of any warning on its trajectory's energy.", "known_errors": ["Against 15 barriers of small molecules on Ru, Rh, Ir and NiAl, derived from measurements (three are those of functionals that match molecular beams, one of them RPBE), the mean absolute error was 0.41 eV (46% of the mean size) in rev-vdW-DF2, 0.50 (55%) in r²SCAN+rVV10, 0.35 (39%) in optB88-vdW and 0.16 (18%) in RPBE. On average rev-vdW-DF2 put the 7 from the gas 0.56 eV (77%) too low, the 5 splittings on the surface 0.29 eV (31%) too low and the 3 recombinations 0.28 eV (22%) too high. In rev-vdW-DF2, 29 differences between them of over 0.2 eV (0.87 on average) were 58% off, and 86% had the right sign. So rev-vdW-DF2 missed our pass mark (0.2 eV and 25%, with differences under 50% off and 85% right in sign). RPBE met it. Trends between faces are barely tested. No measured case had a halogen, a precursor or a large ligand, or was on Mo or a silicide.", "A random 162 steps were searched again on PET-MAD alone, about three times as hard and from another seed. In rev-vdW-DF2 its top was over 0.1 eV lower (about 14% of a typical barrier) in 24, and that much higher in 11. Only 10 of the lower ones were converged saddles that lead to the products, and those were at most 0.5 eV lower.", "As a test of the program alone, VASP made r²SCAN+rVV10 single points on the same structures for 1099 steps of smaller fragments without spin. Its barriers differed from our DFT code's by a mean 0.004 eV (0.6% of their mean size), and by at most 0.03."], "outcome": "The top is a saddle that was converged on DFT's forces, with a negative curvature along its mode. DFT relaxations from its two sides gave the structures before and after it. Those could stop at 0.05 eV/Å, so either may be a shelf and no true minimum.", "top_above_the_reactants_eV": {"rev-vdW-DF2": 0.53, "r²SCAN+rVV10": 0.49, "optB88-vdW": 0.66, "RPBE": 0.69, "range": "0.20 eV, 34% of their mean size (0.17 eV without RPBE)"}, "reaction_energy_eV": {"rev-vdW-DF2": -0.2, "r²SCAN+rVV10": -0.28, "optB88-vdW": -0.09, "RPBE": -0.02, "range": "0.26 eV, 176% of their mean size (0.19 eV without RPBE)", "signs": "too near zero to tell"}, "rates": {"about": "By transition-state theory, at kT/h over the highest in free energy of the top and the two sides, with no tunnelling, diffusion or count of equivalent paths. Where two fragments meet, a constant is per site, and is to be multiplied by both coverages. The adsorbate's atoms vibrate harmonically on a rigid slab, with imaginary modes and those under 50 cm⁻¹ raised to that, which understates the entropy of what is loosely bound.", "°C": [200, 300, 400], "forward": {"rev-vdW-DF2_zero_point_change_to_the_top_eV": -0.15, "rev-vdW-DF2_prefactor_over_the_top_at_300_°C_per_s": "1.4e+12", "log10_rate_constant_per_s": {"rev-vdW-DF2": [8.1, 8.8, 9.3], "r²SCAN+rVV10": [8.5, 9.2, 9.6], "optB88-vdW": [6.7, 7.7, 8.4], "RPBE": [6.3, 7.4, 8.1], "range": [2.2, 1.8, 1.5], "range_without_RPBE": [1.8, 1.5, 1.2]}}, "backward": {"rev-vdW-DF2_zero_point_change_to_the_top_eV": 0.0, "rev-vdW-DF2_prefactor_over_the_top_at_300_°C_per_s": "1.0e+13", "log10_rate_constant_per_s": {"rev-vdW-DF2": [5.2, 6.6, 7.6], "r²SCAN+rVV10": [4.8, 6.2, 7.3], "optB88-vdW": [5.0, 6.5, 7.5], "RPBE": [5.4, 6.8, 7.8], "range": [0.6, 0.6, 0.5], "range_without_RPBE": [0.4, 0.4, 0.3]}}}, "in_rev-vdW-DF2": {"apart": {"CH3NC(CH3)NC*": "C to 3 Rh; N to 1 Rh", "CH2NC(CH3)NC*": "C to 3 Rh; N to 1 Rh; C to 1 Rh", "H*": "H to 3 Rh"}, "along_the_path": {"before": {"eV_against_the_top_on_the_structures_mesh": -0.47, "parting_C9–H10_Å": 1.11, "bonded": "C to 3 Rh; N to 1 Rh"}, "top": {"eV_against_the_top_on_the_structures_mesh": 0.0, "parting_C9–H10_Å": 1.51, "bonded": "C to 3 Rh; N to 1 Rh; C to 1 Rh; H to 1 Rh"}, "after": {"eV_against_the_top_on_the_structures_mesh": -0.68, "parting_C9–H10_Å": 2.59, "bonded": "C to 3 Rh; N to 1 Rh; C to 1 Rh; H to 3 Rh"}}, "at_the_top": {"bonds_to_the_slab_Å": {"C1–Rh(s)": [1.97, 2.0, 2.09], "N8–Rh(s)": [2.04], "C9–Rh(s)": [2.25], "H10–Rh(s)": [1.64]}, "own_bonds_Å": {"C1–N2": 1.32, "N2–C3": 1.34, "C3–C4": 1.5, "C3–N8": 1.34, "N8–C9": 1.42}, "bader_charge_e": -0.42, "bader_charges_e": {"C1": 0.26, "N2": -1.15, "C3": 1.01, "C4": 0.03, "N8": -1.06, "C9": 0.26}, "work_function_eV": {"clean": 5.43, "with_it": 4.5}, "d_band_centre_of_the_bonded_atoms_when_clean_eV": -1.77, "largest_move_of_a_slab_atom_Å": 0.21, "wavenumbers_cm-1": "896i 59 118 138 157 203 258 265 314 378 415 471 503 572 605 676 717 863 980 1009 1066 1141 1163 1302 1345 1362 1395 1416 1434 1441 1809 2917 2942 2968 3006 3066", "structure_Å": "C1 0.00 0.00 1.32; N2 0.01 -0.20 2.62; C3 0.92 -1.10 3.03; C4 0.93 -1.57 4.44; H5 0.32 -0.90 5.05; H6 0.49 -2.58 4.51; H7 1.95 -1.62 4.85; N8 1.79 -1.55 2.11; C9 2.63 -2.68 2.28; H10 2.24 -3.90 1.49; H11 3.71 -2.44 2.36; H12 2.33 -3.32 3.13; Rh(s) -1.28 -0.88 0.06; Rh(s) 1.51 -0.90 0.20; Rh(s) 0.11 1.52 0.08; Rh(s) 2.83 -3.22 0.11"}}, "run_times": ["a search for a fragment's poses with the learned potential PET-MAD (76 atoms): 562 s on 16 vCPUs (AMD EPYC).", "a search for a step's saddles with the learned potential PET-MAD (76 atoms): 964 s on 16 vCPUs (AMD EPYC).", "rev-vdW-DF2 search for a saddle and its ends in our DFT code, with the learned potential PET-MAD choosing the steps (76 atoms): 789 s on 16 vCPUs (Intel Xeon).", "rev-vdW-DF2 relaxation of a slab in our DFT code (64 atoms): 27 s on 16 vCPUs (AMD EPYC).", "rev-vdW-DF2 single point on a slab in our DFT code, with a search for lower electronic states, 3 runs (64 to 76 atoms): 18 to 290 s each on 16 vCPUs (AMD EPYC).", "r²SCAN+rVV10 single point on a slab in our DFT code, with a search for lower electronic states, 2 runs (64 to 76 atoms): 101 to 371 s each on 16 vCPUs (AMD EPYC).", "optB88-vdW single point on a slab in our DFT code, with a search for lower electronic states, 2 runs (64 to 76 atoms): 40 to 54 s each on 16 vCPUs (AMD EPYC).", "RPBE single point on a slab in our DFT code, with a search for lower electronic states, 2 runs (64 to 76 atoms): 29 to 63 s each on 16 vCPUs (AMD EPYC, Intel Xeon).", "searches for saddles and their ends with a learned potential, and not DFT (76 atoms): 7 s on one shared H100.", "rev-vdW-DF2 force constants of an adsorbate by finite differences in our DFT code, 2 runs (76 atoms): 591 to 1,290 s each on 16 vCPUs (AMD EPYC)."]}